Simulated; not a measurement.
{"formula": "C20H28N2O10", "space_group": "P-1", "property": "band gap", "method": {"name": "HSE06, without phonons or spin–orbit coupling, but for the values that name the coupling", "program": "dft", "known_error": "In our tests on crystals of molecules or rare-gas atoms, HSE06's gap was 2 to 4.6 eV narrower than our G₀W₀'s and 3.8 narrower than one measured band gap, though 0.3 above one edge of absorption."}, "notes": ["HSE06's band edges were sought on its k-mesh, at points where the ground state's bands lie at or near their edges, and where its own levels pointed to a narrower gap. So a place that symmetry doesn't fix is usually taken from those bands, and is only rough.", "Coordinates of k are in the reciprocal axes of the conventional cell."], "structure": {"cell": {"a": 5.193, "b": 9.463, "c": 11.692, "alpha": 115.98, "beta": 93.26, "gamma": 99.71}, "sites": [["C", "2i", 0.0537, 0.1247, 0.2887], ["C", "2i", 0.0537, 0.9918, 0.5582], ["C", "2i", 0.0672, 0.7939, 0.0094], ["C", "2i", 0.0826, 0.7357, 0.107], ["C", "2i", 0.0975, 0.6029, 0.2782], ["C", "2i", 0.1352, 0.4337, 0.8052], ["C", "2i", 0.1403, 0.3671, 0.8893], ["C", "2i", 0.143, 0.1212, 0.4118], ["C", "2i", 0.3129, 0.7742, 0.1925], ["C", "2i", 0.3193, 0.709, 0.2776], ["H", "2i", 0.063, 0.5173, 0.6349], ["H", "2i", 0.1034, 0.1099, 0.6427], ["H", "2i", 0.1772, 0.2456, 0.4885], ["H", "2i", 0.1869, 0.1874, 0.159], ["H", "2i", 0.2373, 0.9482, 0.542], ["H", "2i", 0.2756, 0.8816, 0.9046], ["H", "2i", 0.3087, 0.5146, 0.8042], ["H", "2i", 0.3175, 0.3966, 0.9559], ["H", "2i", 0.3358, 0.0883, 0.4049], ["H", "2i", 0.3088, 0.5768, 0.5151], ["H", "2i", 0.464, 0.6679, 0.6553], ["H", "2i", 0.4677, 0.831, 1.003], ["H", "2i", 0.4866, 0.8586, 0.1956], ["H", "2i", 0.4957, 0.7383, 0.3446], ["O", "2i", 0.1158, 0.5393, 0.3602], ["O", "2i", 0.1549, 0.2072, 0.0407], ["O", "2i", 0.1756, 0.9199, 0.7637], ["O", "2i", 0.2497, 0.1824, 0.2428], ["O", "2i", 0.3284, 0.5741, 0.5973], ["N", "2i", 0.2898, 0.8445, 0.9742]], "relaxed_in": "r²SCAN+rVV10", "starting_structure": "a measured one from the Crystallography Open Database"}, "values": {"band_gap_eV": 4.46, "gap_type": "indirect", "valence_top_at": "zone-boundary point k = (0, 0.5, 0)", "conduction_bottom_at": "zone-boundary point k = (0.5, −0.5, 0)", "least_direct_gap_eV": 4.58, "least_direct_gap_at": "near k = (0.33, −0.5, 0)", "band_gap_with_spin_orbit_eV": 4.45}, "ground_state": {"method": "r²SCAN+rVV10", "program": "dft", "energy_above_hull_meV_per_atom": 122, "band_gap_eV": 3.68, "magnetic_order": "none"}, "notes_on_the_results": {"notes": ["The gap with spin–orbit coupling is HSE06's, less the 0.01 eV that the coupling takes from the gap in r²SCAN on this structure.", "The remaining notes are on the crystal's structure and ground state.", "Its volume ends 7% smaller and its cell's b ends 6% shorter than in the measured structure from which it began. The calculation leaves out thermal and zero-point expansion."]}, "run_times": {"this_property": ["HSE06 single point with band energies (60 atoms, 12 k-points, bands at 5 k-points): 33 s on 16 vCPUs (AMD EPYC).", "r²SCAN single point, 2 runs (60 atoms): 6 s (24 k-points) and 18 s (84 k-points) on 16 vCPUs (AMD EPYC).", "r²SCAN single point with band energies, 2 runs (60 atoms, 24 k-points): 13 s (bands at 30 k-points) and 20 s (bands at 69 k-points) on 16 vCPUs.", "r²SCAN+SOC single point with band energies (60 atoms, 24 k-points, with a search for the band edges over many further k-points): 29 s on 16 vCPUs (AMD EPYC).", "Together these used 32 vCPU-minutes.", "Of these, the runs added for a study of the band edges with spin–orbit coupling (methods run: r²SCAN, r²SCAN+SOC) used 23 vCPU-minutes.", "A calculation may also rest on runs that weren't added for it."]}}